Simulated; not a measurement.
{"material": "5 layers of MoS₂, stacked as AbA BcB CbC BcB CaC", "series": ["5 layers of MoS₂: the stacking changes"], "method": "Plane-wave PAW DFT in VASP, with static nuclei and a dipole correction, for a free-standing stack. It's relaxed in r²SCAN+rVV10 at 380 eV and 12×12 k-points, and again in each of rev-vdW-DF2, optB86b-vdW and LDA, on that method's own lattice. The lattice is the lone layer's. HSE06-D3(BJ) gives single points on the r²SCAN+rVV10 structures, at 350 eV and 6×6 k-points. Levels are generalised Kohn–Sham ones, on the mesh and the lines of symmetry, or for HSE06 on its mesh and at the main method's edges and valleys. Spin–orbit coupling is left out unless it's named, and starts with spin were tried in r²SCAN+rVV10. Each layer's type of structure is assumed, and it may never have been made in that form. The stacking is chosen, and keeps its threefold symmetry. It needn't be the lowest. The FFT grids are set by hand, so that compared runs share them, and VASP warns wherever one is under its accurate size.", "definitions": "A stacking's letters are its planes' sites from the bottom, with capitals for the anions and a space between layers. Two layers are parallel if the sites run the same way from the first plane of each to its second. The binding energy is against the layers alone on the same lattice, per area of one interface, and a spacing is between the facing planes of atoms. The potential's step is the electrostatic potential in the vacuum above less that below, and so is positive where the dipole points up. An electron's vacuum level is that much higher below than above. The polarisation is the dipole per area, which is ε₀ times the step. The moved electrons are those that cross the middle of a gap as the layers are put together.", "known_errors": ["Against measurements, r²SCAN+rVV10's mean absolute error, as a share of their mean, is 16% for the steps of BN's and four dichalcogenides' parallel stacks of 2 to 6 layers (chiefly Wang et al., arXiv:2108.07659, and Cao et al., arXiv:2407.20303; 14 values, mostly too low; 18% in changes between like cases, with 13 of 16 the right way; mark met); 0.3% for hexagonal layers' lattice constants, against their bulk crystals' (11 values, mostly too high; 2.2% in changes between like cases, with 53 of 53 the right way; mark met); 1.6% for the distances between layers' middles, against their bulk crystals' (13 values, mostly too high; 3.4% in changes between like cases, with 67 of 67 the right way; mark met). The marks are our own, and were set beforehand.", "r²SCAN+rVV10's steps are 10% off measured ones in bilayers and 20% in thicker stacks, for BN and dichalcogenides. It puts MoS₂'s above those of WS₂, MoSe₂ and WSe₂, where the one study of all four puts it lowest.", "The LDA has no long-range dispersion. Its binding energies in an early sample of bilayers differ from r²SCAN+rVV10's by 34% (144 cases, mostly below, and 50% at worst).", "Band edges and gaps weren't checked against measurements. These methods' gaps, HSE06's included, are usually under a free layer's quasiparticle gap."], "layers": [{"layer": "MoS₂", "structure": "trigonal prismatic (H)", "r²SCAN+rVV10": {"own_lattice_constant_A": 3.171, "strain_percent": 0.0, "size_of_its_own_step_V": 0.0}}], "each_layer_against_the_one_below": ["parallel", "antiparallel", "antiparallel", "parallel"], "lattice_constant_A": {"r²SCAN+rVV10": 3.171, "rev-vdW-DF2": 3.163, "optB86b-vdW": 3.161, "LDA": 3.12}, "binding_energy_meV_per_A2": {"r²SCAN+rVV10": 22.24, "LDA": 12.72}, "spacings_from_the_bottom_A": {"r²SCAN+rVV10": [3.097, 3.109, 3.11, 3.099], "rev-vdW-DF2": [3.017, 3.04, 3.041, 3.018], "optB86b-vdW": [3.038, 3.058, 3.059, 3.039], "LDA": [2.894, 2.928, 2.929, 2.896]}, "potential's_step_mV": {"r²SCAN+rVV10": -111.5, "rev-vdW-DF2": -126.0, "optB86b-vdW": -118.3, "LDA": -166.9, "HSE06-D3(BJ)": -102.0}, "methods_agree_on_its_sign": "yes", "polarisation_pC_per_m": {"r²SCAN+rVV10": -0.987, "rev-vdW-DF2": -1.116, "optB86b-vdW": -1.047, "LDA": -1.478, "HSE06-D3(BJ)": -0.903}, "rise_of_the_mean_potential_at_the_atoms_from_each_layer_to_the_next_mV": {"r²SCAN+rVV10": [-47.4, -0.9, 0.0, -61.8], "rev-vdW-DF2": [-53.0, -1.5, 0.2, -69.8], "rev-vdW-DF2 with spin–orbit coupling": [-53.0, -1.5, 0.2, -69.8], "optB86b-vdW": [-50.2, -1.4, 0.0, -64.9], "LDA": [-68.6, -2.6, 0.6, -93.6], "HSE06": [-43.8, -0.9, 0.1, -56.4]}, "electrons_moved_up_across_each_gap_1e12_per_cm2": {"r²SCAN+rVV10": [1.7, -0.02, -0.03, 1.79]}, "gap_eV": {"r²SCAN+rVV10": 1.089, "rev-vdW-DF2": 0.941, "rev-vdW-DF2 with spin–orbit coupling": 0.929, "optB86b-vdW": 0.975, "LDA": 0.808, "HSE06": 1.501}, "valence_and_conduction_edges_against_the_vacuum_above_eV": {"r²SCAN+rVV10": [-5.583, -4.494], "rev-vdW-DF2": [-5.605, -4.664], "rev-vdW-DF2 with spin–orbit coupling": [-5.602, -4.673], "optB86b-vdW": [-5.574, -4.599], "LDA": [-5.521, -4.713], "HSE06": [-5.817, -4.316]}, "their_places": {"r²SCAN+rVV10": ["Γ, with 4%, 22%, 35%, 30% and 9% on the layers from the bottom", "K, with 100%, 0%, 0%, 0% and 0% on the layers from the bottom"], "rev-vdW-DF2 with spin–orbit coupling": ["Γ, with 4%, 20%, 34%, 32% and 10% on the layers from the bottom", "0.53 of the way from Γ to K, with 15%, 28%, 30%, 22% and 5% on the layers from the bottom"], "HSE06": ["Γ, with 4%, 22%, 35%, 30% and 9% on the layers from the bottom", "K, with 100%, 0%, 0%, 0% and 0% on the layers from the bottom"]}, "r²SCAN+rVV10_structure": {"cell_A": [[2.7463, -1.5856, 0.0], [2.7463, 1.5856, 0.0], [0.0, 0.0, 43.0]], "fractional_positions": {"S": "0.0000 0.0000 0.1744; 0.0000 0.0000 0.2469; 0.3333 0.3333 0.3189; 0.3333 0.3333 0.3914; 0.6667 0.6667 0.4637; 0.6667 0.6667 0.5362; 0.3333 0.3333 0.6086; 0.3333 0.3333 0.6811; 0.6667 0.6667 0.7531; 0.6667 0.6667 0.8256", "Mo": "0.3333 0.3333 0.2107; 0.6667 0.6667 0.3552; 0.3333 0.3333 0.5000; 0.6667 0.6667 0.6448; 0.0000 0.0000 0.7894"}}, "run_times": ["r²SCAN+rVV10 relaxation in VASP, 3 runs (3 atoms): 91 to 119 s each on 8 vCPUs (AMD EPYC).", "r²SCAN+rVV10 relaxation in VASP (15 atoms): 684 s on 16 vCPUs (AMD EPYC).", "r²SCAN+rVV10 single point and bands in VASP (15 atoms): 350 s on 32 vCPUs (AMD EPYC).", "rev-vdW-DF2 relaxation in VASP, 3 runs (3 to 15 atoms): 71 to 654 s each on 8 vCPUs (AMD EPYC).", "rev-vdW-DF2 single point and bands in VASP (15 atoms): 329 s on 16 vCPUs (AMD EPYC).", "rev-vdW-DF2 single point and bands with spin–orbit coupling in VASP (15 atoms): 1,130 s on 32 vCPUs (AMD EPYC).", "optB86b-vdW relaxation in VASP, 3 runs (3 to 15 atoms): 59 to 592 s each on 8 vCPUs (AMD EPYC).", "optB86b-vdW single point and bands in VASP (15 atoms): 251 s on 16 vCPUs (AMD EPYC).", "LDA relaxation in VASP, 3 runs (3 to 15 atoms): 29 to 679 s each on 8 vCPUs (AMD EPYC).", "LDA single point and bands in VASP (15 atoms): 200 s on 16 vCPUs (AMD EPYC).", "r²SCAN+rVV10 single points with spin in VASP (15 atoms): 1,284 s on 16 vCPUs (Intel Xeon).", "r²SCAN+rVV10 single points of the layers, together and alone, in VASP (15 atoms): 568 s on 16 vCPUs (AMD EPYC).", "HSE06-D3(BJ) single point in VASP (15 atoms): 1,174 s on 32 vCPUs (Intel Xeon)."]}